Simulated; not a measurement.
{"formula": "CaCoN", "space_group": "P4/mmm", "property": "magnetic ground state among collinear orders", "method": {"name": "r²SCAN", "program": "dft", "known_error": "On insulators without a U in our tests, it told rightly whether a magnet has a net moment or is an antiferromagnet in 124 of 135, missed measured ordered moments by 0.4 μB on average, and gave an order to 9 of 22 that really have none. Its competing phases and elements may have used any of our builds. Put on one zero, their energies agreed within 0.13 meV per atom in nine of ten, but about one magnetic run in fifty ended in another state."}, "notes": ["The moments are spins alone, and a site's is that within a sphere whose radius is about 0.4 of its atom's shortest bond."], "caution": "Some of these results are doubtful; see the notes after them.", "structure": {"cell": {"a": 3.574, "c": 3.528}, "sites": [["Ca", "1a", 0, 0, 0], ["Co", "1d", 0.5, 0.5, 0.5], ["N", "1c", 0.5, 0.5, 0]], "relaxed_in": "r²SCAN", "starting_structure": "a calculated one from the Alexandria database"}, "values": {"magnetic_order": "antiferromagnetic", "kind_of_order_is_decided_in_this_method": true, "net_moment_μB_per_formula_unit": 0.0, "site_moments_μB": {"Co": [1.36, -1.36]}, "list_of_orders": [{"order": "the ground state's order (spins opposed in all of the Co–Co pairs at 3.53 Å, all at 3.54 Å and none at 5.01 Å)", "energy_meV_per_magnetic_atom": -278}, {"order": "spins opposed in all of the Co–Co pairs at 3.53 Å, 3/4 at 3.54 Å and 1/3 at 5.01 Å", "energy_meV_per_magnetic_atom": -267}, {"order": "spins opposed in all of the Co–Co pairs at 3.53 Å, half at 3.54 Å and half at 5.01 Å", "energy_meV_per_magnetic_atom": -256}, {"order": "spins opposed in all of the Co–Co pairs at 3.53 Å, half at 3.54 Å and 2/3 at 5.01 Å", "energy_meV_per_magnetic_atom": -247}, {"order": "parallel spins", "energy_meV_per_magnetic_atom": 0}]}, "ground_state": {"method": "r²SCAN", "program": "dft", "energy_above_hull_meV_per_atom": 23}, "notes_on_the_results": {"notes": ["By their coarse meshes of k-points, the list's energies can be several meV off.", "The crystal lies 23 meV per atom above another structure of this formula, one built by analogy with a form of CaNiN, in space group P4_2/mmc.", "Spins are opposed in all of the Co–Co pairs at 3.53 Å and in all at 3.57 Å. The spins form alternating (111) layers, 2.1 Å apart. The pairs that N bridges at over 140° are Co–N–Co at 3.53 Å (180°), all opposed.", "This is the lowest state found from 14 collinear starts. The list's distances and energies, per Co, are from rougher runs with fewer k-points, on the structure relaxed from parallel spins. With the two compared states relaxed and with the full k-points, this state lies 281 meV per Co below parallel spins. The list leaves out further states, from −238 up.", "Calculated moments can open a gap as narrow as this crystal's in one that is really a metal, as r²SCAN's do in TaSe₂, though a real gap may also be wider."]}}